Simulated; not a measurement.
{"formula": "Nb10Ga6N", "space_group": "P-31m", "property": "electric field gradients and quadrupole couplings", "method": {"name": "r²SCAN", "program": "dft", "known_error": "In our tests on 74 crystals, 83 quadrupole couplings of various elements lay typically 10% from the measured ones, and within 25% four times in five, though small ones can be far off."}, "notes": ["The gradients are for atoms at rest. Vzz is the tensor's principal value of largest size. A coupling is the size of eQVzz/h, for the isotope's tabulated quadrupole moment Q (Stone, IAEA, INDC(NDS)-0833, 2021). A site's number counts its element's sites in the structure's order."], "caution": "Some of these results are doubtful; see the notes after them.", "values": {"sites": {"Nb1": {"Vzz_1e21_V_per_m2": -3.16, "asymmetry": 0.0, "isotope": "93Nb", "quadrupole_coupling_size_MHz": 24.5, "highest_NQR_line_MHz": 4.08}, "Nb2": {"Vzz_1e21_V_per_m2": -3.09, "asymmetry": 0.0, "isotope": "93Nb", "quadrupole_coupling_size_MHz": 23.9, "highest_NQR_line_MHz": 3.99}, "Nb3": {"Vzz_1e21_V_per_m2": 1.81, "asymmetry": 0.86, "isotope": "93Nb", "quadrupole_coupling_size_MHz": 14.0, "highest_NQR_line_MHz": 2.19}, "Ga": {"Vzz_1e21_V_per_m2": -6.84, "asymmetry": 0.85, "Vzz_axis": "at right angles to c", "isotope": "69Ga", "quadrupole_coupling_size_MHz": 28.3, "highest_NQR_line_MHz": 15.7}, "N": {"Vzz_1e21_V_per_m2": -0.13, "asymmetry": 0.0, "isotope": "14N", "quadrupole_coupling_size_MHz": 0.064, "highest_NQR_line_MHz": 0.048}}}, "structure": {"cell": {"a": 7.733, "c": 5.253}, "sites": [["Nb", "2c", "1/3", "2/3", 0], ["Nb", "2d", "1/3", "2/3", 0.5], ["Nb", "6k", 0.2339, 0, 0.2455], ["Ga", "6k", 0.402, 0, 0.7442], ["N", "1a", 0, 0, 0]], "relaxed_in": "r²SCAN", "starting_structure": "a guess, made by putting other elements into another crystal's structure, and relaxing or resizing it with learned potentials"}, "ground_state": {"method": "r²SCAN", "program": "dft", "energy_above_hull_meV_per_atom": 0, "magnetic_order": "none"}, "notes_on_the_results": {"notes": ["By Löwdin's projections, Ga's p orbital along the axis of Vzz holds 0.90 electrons, and the two across it 0.81 each on average. These counts move charge from anions to cations, so they compare only between sites with like neighbours, and to about 0.03 electron. In our tests an imbalance of under 0.2 electron followed the gradient poorly.", "At Nb1, Nb2, Nb3 and N, a coarser mesh of k-points may change the gradient by up to a quarter, or by 0.04 × 10²¹ V/m² where it is small.", "Where the asymmetry is near 1, Vzz's sign and axis say little."]}, "run_times": {"this_property": ["r²SCAN single point with electric field gradients, 2 runs (17 atoms): 14 s (490 k-points) and 17 s (768 k-points) on 16 vCPUs (AMD EPYC).", "r²SCAN single point (17 atoms, 490 k-points): 17 s on 16 vCPUs (AMD EPYC).", "Together these used 13 vCPU-minutes."]}}